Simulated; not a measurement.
{"formula": "CuInSe2", "space_group": "I-42d", "property": "optical response and colour of a metal", "method": {"name": "r²SCAN", "program": "dft", "known_error": "In our tests on 21 metals, its reflectance near 633 nm missed the measured one by 4 percentage points in the median, but by 19 to 28 in copper, TiN and AuAl₂, and in an earlier test by 38 in VN."}, "notes": ["The spectrum is that of independent particles, without local fields or spin–orbit coupling. The free electrons' damping isn't calculated, but taken as 0.1 eV. The transitions between bands are smeared by 0.1 eV, and their lifetimes, which would smooth peaks and dips, are left out.", "A reflectance is a flat surface's at normal incidence, and the colour is that of its mirror reflection in daylight. They and ε are means over polarisations. The film is free-standing and has that mean ε, and the sunlight is AM1.5G. The sphere is far smaller than the wavelength, and a value for a range is a mean over photon energy. The dip is the lowest clear local minimum from 390 to 750 nm, and its place is only rough.", "r²SCAN puts the filled d bands of Cu too high, so any transitions from them begin too low, in a true metal by some tenths of an eV.", "The remaining notes are on the crystal's structure and ground state.", "r²SCAN puts Cu's and Ag's filled d levels too high, so such a compound's gap is typically 0.6 to 1.1 eV too narrow, and can close."], "caution": "Some of these results are doubtful; see the notes after them.", "values": {"unscreened_plasma_energy_of_free_electrons_eV": null, "polarisation_of_plasmon_and_onset": "none, as they are those of the mean ε", "lowest_plasmon_eV": null, "interband_onset_eV": null, "reflectance_percent": {"450 nm": 25, "550 nm": 28, "633 nm": 33, "650 nm": 34}, "permittivity_at_633_nm": {"ε1": 8.0, "ε2": 8.2}, "dip_in_reflectance": {"wavelength_nm": 400, "reflectance_percent": 23}, "interband_ε2": {"0.5 eV": 3.0, "0.75 eV": 2.9, "1 eV": 3.0, "1.25 eV": 3.2, "1.5 eV": 3.8, "2 eV": 7.9, "3 eV": 4.6, "5 eV": 8.8}, "colour_CIELAB": {"L*": 61, "a*": 3, "b*": 5, "C*": 6}, "sunlight_absorbed_by_an_opaque_piece_percent": 71, "daylight_through_a_10_nm_film_percent": 52, "width_of_hyperbolic_range_eV": 0.0, "absorption_of_a_small_sphere_in_water_um2_per_um3": {"400 to 700 nm": 11, "700 to 1350 nm": 2.5}, "mean_interband_ε2_from_800_to_2500_nm": 3.1}, "structure": {"cell": {"a": 5.803, "c": 11.672}, "sites": [["Cu", "4a", 0, 0, 0], ["In", "4b", 0, 0, 0.5], ["Se", "8d", 0.2203, 0.25, 0.125]], "relaxed_in": "r²SCAN", "starting_structure": "a measured one from the Crystallography Open Database"}, "measured": ["The measured band gap is 1.04 eV, at room temperature, by spectroscopic ellipsometry, on a single crystal, taken here to be of the form with space group I-42d (Alonso et al., arXiv:cond-mat/0112048, 2001).", "A measured gap includes the effects of vibrations and of spin–orbit coupling, which usually narrow it, and an optical one is lower again by the exciton's binding. Where the gap is indirect, a value that isn't said to be direct or indirect may be the lowest direct gap."], "ground_state": {"method": "r²SCAN", "program": "dft", "energy_above_hull_meV_per_atom": 0, "magnetic_order": "none"}, "notes_on_the_results": {"notes": ["A gap has been measured in this crystal, though the bands that are used here have none. So it may really be no metal, and the results hold only for the calculated state.", "In this method it is a semimetal, whose few free carriers depend on how the Fermi level is smeared. Their plasma energy comes out under 0.1 eV, which is too rough to count as a value, and the plasmon gets none either.", "Up to 8 eV, the mean ε₂ of the transitions between bands has local peaks of 8.4 at 1.9 eV, 8.9 at 4.7 eV and 8.4 at 6.6 eV. It is already over 1 at 0.3 eV, the lowest energy that is looked at, so no onset is given.", "Between 0.5 and 5 eV, a small sphere of it in water absorbs with its most prominent peak at 4.08 eV, where its cross-section for each volume is 20 μm² per μm³ and ε is 5.1 + 6.0i for the polarisation that absorbs most. By 5 eV that cross-section has risen further, to 34. The sphere's plasmon needs ε₁ near −3.5 and a small ε₂.", "From 6.62 eV to 6.78 eV, ε₁ is negative for one polarisation and positive for another. But to count as hyperbolic it has to be larger in size than ε₂ in both, and no such range is 0.05 eV wide. Within that stretch it comes nearest at 6.69 eV, where ε is 0.68 + 8.3i across c and −0.73 + 8.7i along c."]}, "run_times": {"this_property": ["r²SCAN single point with independent-particle optics (8 atoms, 392 k-points, 55 empty bands): 37 min on 4 vCPUs (AMD EPYC)."]}}